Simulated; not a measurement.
{"formula": "HfPtSn", "space_group": "F-43m", "property": "relaxed structure and ground state", "method": {"name": "revPBE", "program": "dft", "in_general": "The crystal is relaxed with density functional theory in a plane-wave PAW code, using revPBE, a GGA functional, with spin. DFT starts from a learned potential's guess (PET-MAD or PET-OMat) where that lies near the starting structure, and from the starting structure too where the guess goes far. A few collinear magnetic orders are tried wherever a moment survives, and the relaxation keeps the starting symmetry unless such an order lowers it. All this is at 0 K, for perfectly ordered crystals, without zero-point energy, spin–orbit coupling, a Hubbard U or long-range dispersion forces."}, "structure": {"cell": {"a": 6.416}, "sites": [["Hf", "4a", 0, 0, 0], ["Pt", "4c", 0.25, 0.25, 0.25], ["Sn", "4b", 0.5, 0.5, 0.5]], "relaxed_in": "revPBE", "starting_structure": "a calculated one from the Open Quantum Materials Database", "before_relaxation": {"space_group": "F-43m", "cell": {"a": 6.37}, "sites": [["Hf", "4a", 0, 0, 0], ["Pt", "4c", 0.25, 0.25, 0.25], ["Sn", "4b", 0.5, 0.5, 0.5]]}}, "values": {"volume_Å3_per_atom": 22.01, "density_g_per_cm3": 12.38, "formation_energy_eV_per_atom": -0.943, "band_gap_eV": 0.88, "least_direct_gap_eV": 1.86, "magnetic_order": "none"}, "notes_on_the_results": {"notes": ["Relaxed HfPtSn: space group F-43m, 3 atoms in the primitive cell, 22.01 Å³ per atom, 12.38 g/cm³", "Neighbours: Hf has 4 Pt at 2.78 Å and 6 Sn at 3.21 Å. Pt has 4 Sn at 2.78 Å and 4 Hf at 2.78 Å. Sn has 4 Pt at 2.78 Å and 6 Hf at 3.21 Å.", "Formation energy: −0.943 eV per atom, from hcp Hf (space group P6_3/mmc), fcc Pt (space group Fm-3m) and grey Sn (space group Fd-3m).", "Magnetism: no moments survive from a start with parallel spins.", "Band gap (revPBE): 0.88 eV, indirect, from Γ to X. The least direct gap is 1.86 eV, at X."]}, "run_times": {"this_calculation": ["The learned potential PET-MAD, first guess at the structure, which DFT may not use (3 atoms): 14 s on 4 vCPUs (AMD EPYC).", "revPBE single point, 2 runs (3 atoms): 4 s (8×8×8 k-mesh) and 5 s (5×5×5 k-mesh, spin-polarised) on 4 vCPUs (AMD EPYC).", "revPBE relaxation, 2 runs (3 atoms): 5 s (5×5×5 k-mesh, 4 steps) and 5 s (7×7×7 k-mesh, 3 steps) on 4 vCPUs (AMD EPYC).", "revPBE single point with band energies, 5 runs (3 atoms, 7×7×7 k-mesh): from 3 s (bands at 11 k-points) to 6 s (bands at 72 k-points) on 4 vCPUs (AMD EPYC), summing to 20 s.", "Together these used 3.5 vCPU-minutes."]}}